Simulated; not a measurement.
{"material": "amorphous Hf₂Si₂O₅N₂", "defect": "interstitial O", "method": "These results are calculated by density functional theory, in the hybrid HSE06 unless a key names another functional. The film is modelled by 6 periodic cells, with no surface, which were chosen from 12 for a low energy, a wide gap and few dangling bonds. First the learned potential PET-MAD-S 1.6 quenched them from the melt at about 70 K/ps, with springs to keep hot anions from pairing. r²SCAN then aged each by keeping whichever of over 100 local disturbances lowered it, and r²SCAN+rVV10 relaxed it to zero stress. Plain r²SCAN then relaxed its atoms once more. Each site is a random hollow of a cell. The film only relaxes about the defect, and isn't melted or annealed with it. The search can move the defect by a bond or more, and to another place at each charge. Our plane-wave PAW DFT code relaxed each charge at fixed volume and spin, first in r²SCAN (500 eV) from distorted starts and from the neighbouring charges' structures, and then in HSE06 (450 eV) from the best of those, at Γ. Spin–orbit coupling and zero-point motion are left out. Charged cells have Kumagai and Oba's correction, and vertical levels that of Gake et al., both in our own code, with the film's dielectric constants from perturbation theory in r²SCAN, at Γ in one to three of its cells.", "known_error": "In our tests, mostly on vacancies, H and main-group guests in oxides and nitrides, a site's thermodynamic level in HSE06 moved by 0.05 eV in VASP at the same structures (root mean square), by 0.2 in a cell four times as large, and by 0.2 with 60% more starts, which moved a mean of six sites by 0.1. Most hardly moved, and a few by 1 eV or more. Those starts moved HSE06's vertical levels by 0.4 eV, and formation energies in both HSE06 and r²SCAN by 0.2, apart from two sites in Si₃N₄. Where we compared them, HSE06's gaps of such cells lay from about 1.5 eV under measured ones (SiO₂ and AlN) to about 1 over (Nb₂O₅), so whether a level near an edge is in a real film's gap isn't settled.", "check_against_measurements": "We found no measured level of an identified defect in an amorphous nitride. In HSE06, eleven vertical levels in amorphous oxides were 0.9 eV from measured absorption, photoemission and detrapping energies (root mean square), which misses our bar of 0.6, though an absorption also has the attraction that these leave out. The error in a change was 1.2 eV, against 2.1 for predicting none. HSE06's thermodynamic levels in two silicate glasses failed against redox potentials in melts: under 80% of pairs were in order, and changes were worse than predicting none. A melt compensates each charge and these cells don't, and the errors follow the defect's charge, by about 1 eV for each unit.", "definitions": "A level is the Fermi level at which two relaxed charges are equal in energy, whatever barrier lies between them. A vertical level keeps the atoms of its first charge, and has no attraction between electron and hole. Each method's edges are its own highest filled and lowest empty levels of the same cell with nothing added. They can be tail states, and they and the film's own traps can lie on the miscoordinated atoms that a fast quench leaves. U is the level at which a charge gains an electron less that at which it loses one. It is given only at sites where every carrier is on or beside the defect, so its mean needn't be the difference of the mean levels. A carrier counts as spread if under about half of it lies in a sphere of 15 atoms' volume. So small a cell can't hold a shallow, hydrogen-like state. A state with no unpaired electron is spin-restricted. Each method has its own state of each charge, which is the lowest that it found, except that one with a spread carrier has to be 0.7 eV lower to count, and one with a carrier trapped elsewhere 0.5 eV. Charges that weren't tried can be lower, as the film itself can trap further carriers. A bond is any contact within 0.45 Å of the covalent radii's sum that no third atom bridges at over 80°. Formation energies have the Fermi level at the method's own valence edge, and exchange atoms with O₂ molecules. They leave out what the glass itself gained, where undoing the defect shows a gain.", "charges_tried": ["+1", "0", "−1", "−2"], "sites": 6, "levels": [{"charges": "+1/0", "above_valence_edge_in_hse06_ev": {"mean": 0.83, "standard_deviation": 0.3, "sites": 6}, "below_conduction_edge_in_hse06_ev": {"mean": 3.56, "standard_deviation": 0.39, "sites": 6}, "above_valence_edge_by_site_in_hse06_ev": [0.7, 0.84, 1.39, 0.48, 0.78, 0.77], "above_valence_edge_where_all_carriers_are_on_or_beside_the_defect_in_hse06_ev": {"mean": 0.85, "standard_deviation": 0.33, "sites": 5}, "above_valence_edge_in_r2scan_ev": {"mean": 0.21, "standard_deviation": 0.33, "sites": 6}, "notes_on_hse06": ["At 1 of the 6 sites a carrier lies mainly on the film's atoms beyond the defect's first neighbours at charge +1, in a trap that the film has anyway or that the defect made, or the defect has moved."]}, {"charges": "0/−1", "above_valence_edge_in_hse06_ev": {"mean": 2.0, "standard_deviation": 0.61, "sites": 6}, "below_conduction_edge_in_hse06_ev": {"mean": 2.39, "standard_deviation": 0.76, "sites": 6}, "above_valence_edge_by_site_in_hse06_ev": [1.25, 2.04, 2.88, 2.4, 1.42, 2.01], "above_valence_edge_where_all_carriers_are_on_or_beside_the_defect_in_hse06_ev": {"mean": 2.33, "standard_deviation": 0.4, "sites": 4}, "above_valence_edge_in_r2scan_ev": {"mean": 1.1, "standard_deviation": 0.58, "sites": 6}, "notes_on_hse06": ["At 2 of the 6 sites a carrier lies mainly on the film's atoms beyond the defect's first neighbours at charge −1, in a trap that the film has anyway or that the defect made, or the defect has moved."]}, {"charges": "−1/−2", "above_valence_edge_in_hse06_ev": {"mean": 1.27, "standard_deviation": 0.19, "sites": 6}, "below_conduction_edge_in_hse06_ev": {"mean": 3.11, "standard_deviation": 0.36, "sites": 6}, "above_valence_edge_by_site_in_hse06_ev": [1.04, 1.46, 1.44, 1.13, 1.16, 1.42], "above_valence_edge_where_all_carriers_are_on_or_beside_the_defect_in_hse06_ev": {"mean": 1.36, "standard_deviation": 0.15, "sites": 4}, "above_valence_edge_in_r2scan_ev": {"mean": 0.7, "standard_deviation": 0.17, "sites": 6}, "notes_on_hse06": ["At 2 of the 6 sites a carrier lies mainly on the film's atoms beyond the defect's first neighbours at charge −1, in a trap that the film has anyway or that the defect made, or the defect has moved."]}, {"charges": "0/−2", "above_valence_edge_in_hse06_ev": {"mean": 1.64, "standard_deviation": 0.37, "sites": 6}, "below_conduction_edge_in_hse06_ev": {"mean": 2.75, "standard_deviation": 0.54, "sites": 6}, "above_valence_edge_by_site_in_hse06_ev": [1.14, 1.75, 2.16, 1.76, 1.29, 1.72], "above_valence_edge_in_r2scan_ev": {"mean": 0.9, "standard_deviation": 0.35, "sites": 6}}], "vertical_levels": [{"from_charge": "+1", "to_charge": "0", "above_valence_edge_in_hse06_ev": {"mean": 2.67, "standard_deviation": 0.63, "sites": 5}, "below_conduction_edge_in_hse06_ev": {"mean": 1.67, "standard_deviation": 0.72, "sites": 5}, "above_valence_edge_by_site_in_hse06_ev": [null, 2.74, 3.34, 1.89, 2.17, 3.2], "notes_on_hse06": ["At 1 of the 6 sites there is no value, as a carrier lay away from the defect, the orbital nearest the gap wasn't the defect's, the changed state wasn't found on it, or a calculation failed. The mean leaves such sites out."]}, {"from_charge": "−1", "to_charge": "−2", "above_valence_edge_in_hse06_ev": {"mean": 3.08, "standard_deviation": 0.29, "sites": 4}, "below_conduction_edge_in_hse06_ev": {"mean": 1.19, "standard_deviation": 0.34, "sites": 4}, "above_valence_edge_by_site_in_hse06_ev": [null, 3.48, 2.95, 3.08, null, 2.81], "notes_on_hse06": ["At 2 of the 6 sites there is no value, as a carrier lay away from the defect, the orbital nearest the gap wasn't the defect's, the changed state wasn't found on it, or a calculation failed. The mean leaves such sites out."]}], "u_by_charge_in_hse06_ev": {"0": {"mean": 1.46, "standard_deviation": 0.33, "sites": 4}, "−1": {"mean": -0.97, "standard_deviation": 0.45, "sites": 4}}, "states_in_hse06": [{"charge": "+1", "sites_by_where_its_carriers_lie": {"on or beside the defect": 5, "some trapped elsewhere in the film": 1}, "sites_where_it_is_the_lowest_of_the_charges_tried_somewhere_in_the_gap": 6, "sites_by_unpaired_electrons": {"1": 6}, "sites_by_element_with_most_spin": {"N": 6}, "sites_with_a_new_bond_between_anions": {"N–O": 5, "N–N": 1}, "formation_energy_in_hse06_ev": {"mean": -1.64, "standard_deviation": 0.81, "sites": 6}, "formation_energy_in_r2scan_ev": {"mean": -1.15, "standard_deviation": 0.78, "sites": 6}}, {"charge": "0", "sites_by_where_its_carriers_lie": {"on or beside the defect": 6}, "sites_where_it_is_the_lowest_of_the_charges_tried_somewhere_in_the_gap": 6, "sites_by_unpaired_electrons": {"0": 6}, "sites_with_a_new_bond_between_anions": {"N–O": 5, "N–N": 1}, "formation_energy_in_hse06_ev": {"mean": -0.82, "standard_deviation": 0.61, "sites": 6}, "formation_energy_in_r2scan_ev": {"mean": -0.93, "standard_deviation": 0.61, "sites": 6}}, {"charge": "−1", "sites_by_where_its_carriers_lie": {"on or beside the defect": 4, "some trapped elsewhere in the film": 2}, "sites_where_it_is_the_lowest_of_the_charges_tried_somewhere_in_the_gap": 0, "sites_by_unpaired_electrons": {"1": 6}, "sites_by_element_with_most_spin": {"N": 5, "O": 1}, "formation_energy_in_hse06_ev": {"mean": 1.18, "standard_deviation": 0.28, "sites": 6}, "formation_energy_in_r2scan_ev": {"mean": 0.17, "standard_deviation": 0.27, "sites": 6}}, {"charge": "−2", "sites_where_it_is_the_lowest_of_the_charges_tried_somewhere_in_the_gap": 6, "sites_by_unpaired_electrons": {"0": 6}, "formation_energy_in_hse06_ev": {"mean": 2.46, "standard_deviation": 0.27, "sites": 6}, "formation_energy_in_r2scan_ev": {"mean": 0.86, "standard_deviation": 0.26, "sites": 6}}], "film": {"cells": 6, "atoms_in_a_cell": {"Hf": 20, "N": 20, "O": 50, "Si": 20}, "atoms_of_all_its_cells_by_number_of_bonds_in_r2scan": {"Hf": {"4": 2, "5": 24, "6": 61, "7": 29, "8": 3, "9": 1}, "N": {"3": 69, "4": 50, "5": 1}, "O": {"2": 114, "3": 172, "4": 14}, "Si": {"4": 116, "5": 4}}, "density_in_r2scan_rvv10_g_per_cm3": 6.23, "static_dielectric_constant_in_r2scan": 11.96, "electronic_dielectric_constant_in_r2scan": 3.82, "gap_in_hse06_ev": 4.39, "gap_in_r2scan_ev": 3.43, "cells_found_to_trap_one_hole_stably_with_nothing_added_in_hse06": "6 of 6", "level_of_that_hole_above_valence_edge_in_hse06_ev": {"mean": 0.72, "standard_deviation": 0.17, "sites": 6}, "cells_found_to_trap_one_electron_stably_with_nothing_added_in_hse06": "6 of 6", "level_of_that_electron_above_valence_edge_in_hse06_ev": {"mean": 3.81, "standard_deviation": 0.25, "sites": 6}}, "run_times": ["a batch of r²SCAN relaxations in our DFT code, 148 runs (110 to 111 atoms): 11 to 1,090 s each on 16 vCPUs (AMD EPYC, Intel Xeon).", "a batch of HSE06 relaxations in our DFT code, 51 runs (2 to 111 atoms): 22 to 816 s each on 16 vCPUs (AMD EPYC, Intel Xeon).", "a batch of HSE06 single points in our DFT code, 5 runs (111 atoms): 86 to 3,828 s each on 16 vCPUs (AMD EPYC)."]}